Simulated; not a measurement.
{"material": "A free film of α-PbO₂-type (Pbcn) TiO2 with (100) faces, 4 layers of cations thick, at its crystal's own lattice, bare", "series": ["A free film of α-PbO₂-type (Pbcn) TiO2 with (100) faces, at its crystal's own lattice, bare. What changes is the thickness.", "A free film of a compound in the phase α-PbO₂-type (Pbcn) with (100) faces, 4 layers of cations thick, at its crystal's own lattice, bare. What changes is the compound."], "method": "Plane-wave PAW DFT in VASP 6.6.1, with static nuclei and a 600 eV cutoff, on a neutral periodic film of Ti8O16 with 14 Å of vacuum and a dipole correction. It was cut from the crystal's r²SCAN+rVV10 structure (indexed on a cell of 4.535, 5.497 and 4.885 Å at 90.0°, 90.0° and 90.0°), with a face of 4.885 × 5.497 Å at 90.0°. Energies are on a 2×2 k-mesh that is shifted off Γ. Levels are on a 4×2 one with Γ, which can miss a band's edge, and so are HSE06's energies, as differences from r²SCAN+rVV10's. One-shot HSE06 is HSE06's energy and levels on r²SCAN+rVV10's orbitals, without self-consistency. There is no vibrational energy, substrate or electrode. The learned potential PET-MAD, with an electrostatic term of ours, relaxed 178 arrangements of a face on 1 cut between the layers of cations, with the inside held, and then 10 whole films. With its steps, r²SCAN+rVV10 relaxed 1 structure. No larger cell was searched, and no other phase unless the film fell into it. Every atom was free, with no symmetry. The other functionals' values are single points on that structure and on its crystal's. By our own marks, a film keeps its phase if at most a twentieth of its middle layers' bonds break, as few are new, and as vectors they lie within 0.35 Å of the crystal's on average. A bond that moves by over 1.2 Å counts as broken.", "known_errors": ["r²SCAN+rVV10's bare surface energies, as means over Wulff shapes, against 17 measured on oxides, nearly all by calorimetry on powders: 28% off on average (our mark is 25%), and 7 are too large in size; the changes between them are 79% off (mark 50%), and 37 of 49 go the right way. This missed our marks. The measurements disagree too: monoclinic ZrO2 has 3.45 J/m² by its heat of solution (Radha et al., 2009), and 1.93 by that of adsorbing water (Drazin and Castro, 2015).", "r²SCAN+rVV10's shifts of the outer atoms, against 18 from diffraction on TiO2, Al2O3, MgO and ZnO: 64% off on average (our mark is 40%), and 12 are too large in size; 16 of 18 have the right sign. This missed our marks.", "The crystals' ionisation energies in HSE06, one-shot or self-consistent, against 9 from photoemission on oxides and GaN: 7% off on average (our mark is 10%), and 3 are too large in size; the changes between them are 71% off (mark 50%), and 24 of 27 go the right way. This missed our marks.", "A search with twice the effort, from another seed, found a lower form, by over 0.02 J/m², in 0 of 40 bare films that keep their phase. The largest gain was 0.00 J/m², or 0% of their mean surface energy.", "The records give the forms so found, but a film with no such start may have missed as much.", "In PBEsol, Quantum ESPRESSO's energies for each area differ from VASP's by 1.1% on average, in 82 of our bare films.", "On average over the 83 of our bare TiO2 films that had both, one-shot HSE06 differs from self-consistent HSE06 by 1.2% in the energy for each area, -0.04 eV (-0.4%) in the ionisation energy and +0.40 eV (+10.1%) in the gap.", "All these functionals put the anatase, brookite and α-PbO₂-type crystals under rutile, but calorimetry has the first two 27 and 7 meV per cation over it (Ranade et al., 2002), so comparisons of TiO2's phases are biased against rutile."], "thickness_at_the_crystal's_density_nm": 0.91, "r²SCAN+rVV10_phase": "Of the 36 bonds that its middle has as cut, it has broken 0, and it has made 0 new. As vectors they lie 0.22 Å from the crystal's. The coordination there is 5.8. So it keeps its phase.", "energies": {"about": "The film's energy over that of its crystal, for the area of its two faces, so it's their mean.", "surface_energy_J_per_m2": {"r²SCAN+rVV10": 1.711, "r²SCAN": 1.468, "PBEsol": 1.289, "LDA": 1.502, "one-shot HSE06": 1.271, "HSE06": 1.277, "spread_as_percent_of_the_main_value": 26}, "the_compound's_usual_phase": "rutile (P4₂/mnm)", "the_film's_energy_over_that_phase's_crystal_meV_per_cation": {"r²SCAN+rVV10": 690.6, "r²SCAN": 595.5, "PBEsol": 517.0, "LDA": 601.1, "one-shot HSE06": 524.0, "HSE06": 528.4}, "its_own_crystal's_part_of_that_meV_per_cation": {"r²SCAN+rVV10": -26.6, "r²SCAN": -19.5, "PBEsol": -23.0, "LDA": -28.2, "one-shot HSE06": -8.7, "HSE06": -6.7}}, "r²SCAN+rVV10_stress": {"about": "The film's stress beyond its crystal's, as the mean of its two faces. It's positive where a face would shrink, and x is along the cell's first axis.", "surface_stress_N_per_m": {"xx": -5.89, "yy": -1.32, "xy": 0.0}}, "levels_eV": {"the_top's_vacuum_over_the_bottom's": {"r²SCAN+rVV10": 0.0, "r²SCAN": 0.0, "PBEsol": 0.0, "LDA": 0.0, "HSE06": 0.0}, "about_the_edges": "Against the vacuum beside each face. The film's own edges are its last filled and first empty levels, wherever in the film they lie. The crystal's edges are those of the bulk, placed by the mean potential at the middle layers' cations, so they leave out surface states and confinement.", "the_film's_own_edges": {"r²SCAN+rVV10": {"top": {"ionisation_energy": 8.12, "electron_affinity": 5.27}, "bottom": {"ionisation_energy": 8.12, "electron_affinity": 5.27}, "gap": 2.85}, "one-shot HSE06": {"top": {"ionisation_energy": 8.83, "electron_affinity": 4.4}, "bottom": {"ionisation_energy": 8.83, "electron_affinity": 4.4}, "gap": 4.43}, "HSE06": {"top": {"ionisation_energy": 8.89, "electron_affinity": 4.85}, "bottom": {"ionisation_energy": 8.89, "electron_affinity": 4.85}, "gap": 4.04}}, "the_crystal's_edges": {"r²SCAN+rVV10": {"top": {"ionisation_energy": 8.19, "electron_affinity": 5.14}, "bottom": {"ionisation_energy": 8.19, "electron_affinity": 5.14}, "gap": 3.05}, "one-shot HSE06": {"top": {"ionisation_energy": 8.86, "electron_affinity": 4.27}, "bottom": {"ionisation_energy": 8.86, "electron_affinity": 4.27}, "gap": 4.59}, "HSE06": {"top": {"ionisation_energy": 8.94, "electron_affinity": 4.73}, "bottom": {"ionisation_energy": 8.94, "electron_affinity": 4.73}, "gap": 4.2}}, "a_triplet's_energy_over_this_state_in_r²SCAN+rVV10": "about 3.4. "}, "r²SCAN+rVV10_structure": {"about": "Coordinations are Hoppe's effective ones, with their weighted bond lengths. An anion's charge is Bader's, with its hydrogens'. A face's anions are those down to 1.2 Å under its outer layer of cations.", "space_group_within_0.05_A": "Pca2_1", "its_cut_leaves_two_like_faces": true, "the_crystal": {"coordination": 5.6, "bond_A": 1.941, "bader_charge_e": 2.35, "anions": ["8 O on 3 cations at 1.97 Å, -1.18 e"]}, "layers_of_cations_from_the_top": {"coordination": [4.5, 5.8, 5.8, 4.5], "bond_A": [1.863, 1.944, 1.944, 1.863], "bader_charge_e": [2.24, 2.36, 2.36, 2.24]}, "spacings_between_them_A": [2.236, 2.247, 2.236], "their_changes_from_the_crystal's_percent": [-1.4, -0.9, -1.4], "each_face's_anions_and_any_foreign_ones_inside": {"top": ["2 O on 2 cations at 1.82 Å, -1.04 e", "4 O on 3 cations at 1.96 Å, -1.19 e"], "bottom": ["2 O on 2 cations at 1.82 Å, -1.04 e", "4 O on 3 cations at 1.96 Å, -1.19 e"]}, "cell_A": [[4.885, 0.0, 0.0], [0.0, 5.497, 0.0], [0.0, 0.0, 22.8]], "fractional_positions": {"O": "0.5729 0.4072 0.6938; 0.0729 0.5930 0.6938; 0.9208 0.3722 0.6016; 0.4208 0.6279 0.6016; 0.4183 0.1156 0.5968; 0.9183 0.8846 0.5968; 0.0780 0.1190 0.5039; 0.5780 0.8813 0.5039; 0.5780 0.3813 0.4961; 0.0780 0.6190 0.4961; 0.9183 0.3846 0.4032; 0.4183 0.6156 0.4032; 0.4208 0.1279 0.3984; 0.9208 0.8722 0.3984; 0.0729 0.0930 0.3062; 0.5729 0.9072 0.3062", "Ti": "0.7854 0.6165 0.6474; 0.2854 0.3836 0.6474; 0.2318 0.8465 0.5493; 0.7318 0.1538 0.5493; 0.7318 0.6538 0.4507; 0.2318 0.3465 0.4507; 0.2854 0.8836 0.3526; 0.7854 0.1165 0.3526"}}, "run_times": ["a crystal's r²SCAN+rVV10 relaxation in VASP, with steps from PET-MAD, 2 runs (12 to 24 atoms): 394 to 976 s each on 16 vCPUs (AMD EPYC, Intel Xeon).", "a search of the faces with the learned potential PET-MAD, 2 runs (24 atoms): 123 to 166 s each on 16 vCPUs (AMD EPYC).", "a film's r²SCAN+rVV10 relaxation in VASP, with steps from PET-MAD (24 atoms): 459 s on 16 vCPUs (AMD EPYC).", "a film's single points in VASP, in r²SCAN+rVV10, r²SCAN, PBEsol and the LDA, with Bader's charges by critic2 (24 atoms): 500 s on 16 vCPUs (Intel Xeon).", "a film's r²SCAN+rVV10 single point in VASP, as a triplet (24 atoms): 831 s on 16 vCPUs (AMD EPYC).", "a film's one-shot HSE06 single point in VASP, after one in r²SCAN+rVV10 (24 atoms): 412 s on 16 vCPUs (AMD EPYC).", "a film's HSE06 single point in VASP, after one in r²SCAN+rVV10 (24 atoms): 2,830 s on 32 vCPUs (AMD EPYC).", "a crystal's single points in VASP, in r²SCAN+rVV10, r²SCAN, PBEsol and the LDA, with Bader's charges by critic2, 2 runs (6 to 12 atoms): 170 to 208 s each on 8 vCPUs (AMD EPYC).", "a crystal's one-shot HSE06 single point in VASP, after one in r²SCAN+rVV10, 2 runs (6 to 12 atoms): 259 to 351 s each on 8 vCPUs (AMD EPYC).", "a crystal's HSE06 single point in VASP, after one in r²SCAN+rVV10, 3 runs (6 to 12 atoms): 2,179 to 2,977 s each on 32 vCPUs (AMD EPYC, Intel Xeon).", "a crystal's single points in VASP, in r²SCAN+rVV10, r²SCAN, PBEsol and the LDA, with Bader's charges by critic2 (12 atoms): 270 s on 16 vCPUs (AMD EPYC).", "a crystal's one-shot HSE06 single point in VASP, after one in r²SCAN+rVV10 (12 atoms): 201 s on 16 vCPUs (Intel Xeon).", "a crystal's r²SCAN+rVV10 relaxation in VASP, with steps from PET-MAD, 2 runs (6 atoms): 218 to 370 s each on 8 vCPUs (AMD EPYC, Intel Xeon)."]}